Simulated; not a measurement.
{"material": "Pd2ScAl", "structure_type": "Heusler", "space_group": "Fm-3m (225)", "method": "Plane-wave PAW DFT, on a perfect, fully ordered crystal. r²SCAN, PBEsol and RPBE each relaxed it at 0 K within its space group, and searched its primitive cell for a lower electronic or magnetic state. Each keeps its own lattice. The main method is r²SCAN, whose lattice and moments any further method takes, with no such search. Spin–orbit coupling is left out unless it's named. The linearised Boltzmann equation was solved with harmonic phonons and their couplings from density-functional perturbation theory. It leaves out thermal expansion, anharmonicity, defects, and scattering by other electrons or by spins. A mean resistivity is that of the mean conductivity. A mean free path is the Fermi surface's ρλ over the resistivity, unless it's weighted by the current.", "lab_check": "This method missed its lab check. At room temperature the main method differed from the measured phonon-limited resistivities of 10 compounds by a factor of 1.6 on average (7 too low). Studies of one compound can differ by 70%. It differed from 16 less certain values, most of which include defects' resistance, by a factor of 1.9 on average (15 too low).", "conventional_cell_by_method": {"r²SCAN": {"a_A": 6.3428}, "PBEsol": {"a_A": 6.3041}, "RPBE": {"a_A": 6.4423}}, "primitive_cell_in_r²SCAN": {"vectors_A": [[0.0, 3.1714, 3.1714], [3.1714, 0.0, 3.1714], [3.1714, 3.1714, 0.0]], "fractional_sites": [["Sc", 0.5, 0.5, 0.5], ["Al", 0.0, 0.0, 0.0], ["Pd", 0.25, 0.25, 0.25], ["Pd", 0.75, 0.75, 0.75]]}, "doubts": ["Some of these results are doubtful; see the notes after them."], "by_method": {"r²SCAN": {"resistivity_uohm_cm": {"295 K": 21.0, "373 K": 26.5, "673 K": 46.2}, "at_295_K": {"mean_free_path_nm": 4.58, "current_weighted_mean_free_path_nm": 5.42}, "on_the_0_K_Fermi_surface": {"electron_phonon_coupling": 0.561, "transport_coupling": 0.75, "log_mean_phonon_meV": 8.62, "squared_plasma_energy_eV2": 35.4}}, "RPBE": {"resistivity_uohm_cm": {"295 K": 21.5, "373 K": 27.3, "673 K": 48.1}, "at_295_K": {"mean_free_path_nm": 4.57, "current_weighted_mean_free_path_nm": 5.2}, "on_the_0_K_Fermi_surface": {"electron_phonon_coupling": 0.525, "transport_coupling": 0.663, "log_mean_phonon_meV": 8.78, "squared_plasma_energy_eV2": 32.0}}, "r²SCAN with spin–orbit coupling": {"resistivity_uohm_cm": {"295 K": 21.6, "373 K": 27.2, "673 K": 47.5}, "at_295_K": {"mean_free_path_nm": 4.53, "current_weighted_mean_free_path_nm": 5.38}, "on_the_0_K_Fermi_surface": {"electron_phonon_coupling": 0.563, "transport_coupling": 0.747, "log_mean_phonon_meV": 8.54, "squared_plasma_energy_eV2": 34.6}}, "PBEsol": {"resistivity_uohm_cm": {"673 K": 50.0}}}, "no_result_at_295_K": {"PBEsol": "Its harmonic phonons have imaginary modes, of up to 1.9i meV, beside which the resistivity has no converged value. With any such modes left out, the bulk's mean came to 23.1 µΩ cm at 295 K, which may be far off."}, "no_result_at_373_K": {"PBEsol": "Its harmonic phonons have imaginary modes, of up to 1.7i meV, beside which the resistivity has no converged value. With any such modes left out, the bulk's mean came to 29.5 µΩ cm at 373 K, which may be far off."}, "mean_resistivity_at_295_K": {"range_across_methods_as_percent_of_their_mean": 2.9, "over_copper's_in_the_same_functional": {"r²SCAN": 12.7, "RPBE": 11.5, "r²SCAN with spin–orbit coupling": 13.0}}, "convergence_in_r²SCAN_at_295_K": {"meshes": {"electrons": [16, 16, 16], "phonons": [4, 4, 4], "scattering": [16, 16, 16]}, "compared_with": "only a scattering mesh of half the divisions", "largest_change_of_the_resistivity_along_an_axis_percent": 0.5}, "notes_on_the_results": {"doubts": ["In r²SCAN, PBEsol, RPBE and r²SCAN with spin–orbit coupling the program warned that its phonons hadn't converged with their meshes.", "Its lattice has imaginary harmonic phonons at 295 K in PBEsol, of up to 1.9i meV. Whether the real crystal keeps this structure wasn't calculated."]}, "run_times": ["r²SCAN relaxation of the crystal, with a search for lower electronic states, in the DFT code (4 atoms): 24 s on 32 vCPUs (AMD EPYC).", "PBEsol relaxation of the crystal, with a search for lower electronic states, in the DFT code (4 atoms): 26 s on 32 vCPUs (AMD EPYC).", "RPBE relaxation of the crystal, with a search for lower electronic states, in the DFT code (4 atoms): 25 s on 32 vCPUs (AMD EPYC).", "r²SCAN phonons and phonon-limited resistivity, in the DFT code, 2 runs (4 atoms): 388 to 452 s each on 32 vCPUs (AMD EPYC).", "PBEsol phonons and phonon-limited resistivity, in the DFT code, 2 runs (4 atoms): 310 to 495 s each on 32 vCPUs (AMD EPYC).", "RPBE phonons and phonon-limited resistivity, in the DFT code, 2 runs (4 atoms): 393 to 394 s each on 32 vCPUs (AMD EPYC).", "r²SCAN with spin–orbit coupling phonons and phonon-limited resistivity, in the DFT code, 2 runs (4 atoms): 1,664 to 1,818 s each on 32 vCPUs (AMD EPYC)."]}